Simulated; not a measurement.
{"material": "amorphous SiO₂/largely crystalline HfO₂ with an oxide layer of 75% Zr and 25% Dy", "family": "dipole layers between amorphous silica and largely crystalline hafnia", "design": {"dopant": "Dy", "codopant": "Zr", "share": 75}, "added_cations_1e14_per_cm2": {"Dy": 1.81, "Zr": 5.44}, "method": "Learned potentials made this structure. NEP89 quenched the two films, and PET-MAD relaxed them, and then, with every mass set to 25 u, melted the middle of the stack at 5000 K, held it at 3200 K for 4.5 ps, cooled it to 1400 K in 9 ps and then to 100 K, and relaxed it. r²SCAN in our DFT code at 500 eV (PAW, Γ point, dipole correction) then relaxed it for up to 12 steps, towards 0.12 eV/Å. Atoms tagged 0 stayed where the potentials put them, and those tagged 2 moved as one body. The undoped stacks' and crystalline oxides' values were calculated beforehand in our DFT code, with the same PAW files. A threshold shift is the vacuum step of a blank, which is the same stack with a layer of HfO₂, less this stack's. The learned potential is poor for open 4f shells, so it melted Y in place of Dy, and only the DFT relaxation tells the two apart. There Dy is trivalent, with its 4f electrons held in the core, so their levels are left out of the gap.", "check_against_measurements": "This method missed its check: for six elements, differences between mean shifts were 0.32 V off, where 0.25 was allowed and predicting no change gives 0.44. That supports a large change's direction, and not its size. The other quantities are unchecked. Measured with Dy alone, in other stacks: about −0.25 V from a 1 nm cap, of which an unknown share reached the interface (Van Elshocht et al., Journal of Vacuum Science and Technology B 27, 209, 2009). No measured shift was compared for Zr.", "limits": "There is no silicon channel, gate metal or fixed charge, and the layer was put at the interface by hand. The potentials have no explicit long-range electrostatics. PET-MAD's energies favour large dipoles more than r²SCAN's do, so it probably exaggerates differences between layers. The slab's free faces can set its gap. The melt's height is fixed by an assumed volume for each oxide, which the added thickness mostly repeats.", "note": "This is one small glass. Its step scatters from glass to glass by 0.6 to 1.2 V, depending on the layer, so only the mean of many is a prediction. A state's shares are as our DFT code divides it among the atoms, and another division would give other shares.", "caution": "Some of these results are doubtful; see the notes after them.", "zero_of_the_shifts": "The blank only adds HfO₂ to HfO₂, which should shift nothing, yet its vacuum step lies 0.26 ± 0.05 V from that of the stack with no layer, for an unknown cause. So the zero of these shifts is unsure by about that much, and those from the blank were mostly more negative than the measured ones. This layer's mean shift is negative from the blank and positive from the stack with no layer, so the calculation doesn't show which way it moves a threshold.", "threshold_shift_of_all_cells_V": {"mean": -0.199, "standard_error": 0.063, "cells": 128, "mean_from_the_stack_with_no_layer": 0.065}, "r2SCAN": {"vacuum_step_hafnia_less_silica_eV": -1.808, "slab_gap_eV": 3.961, "highest_filled_state_shares": {"O": 0.95, "Si": 0.04, "Hf": 0.0, "Zr": 0.0, "Dy": 0.01}, "lowest_empty_state_shares": {"O": 0.36, "Si": 0.0, "Hf": 0.3, "Zr": 0.33, "Dy": 0.0}, "threshold_shift_V": 0.518, "largest_force_left_eV_per_angstrom": 0.117, "dopants": {"Dy": {"effective_coordination_number": 3.65, "oxygen_bond_angstrom": 2.168, "share_of_its_oxygens_on_Si": 0.75, "share_of_its_oxygens_on_Hf": 0.25}, "Zr": {"effective_coordination_number": 5.55, "oxygen_bond_angstrom": 2.093, "share_of_its_oxygens_on_Si": 0.37, "share_of_its_oxygens_on_Hf": 0.7}}, "Si_O_Si_bridges": 40, "oxygens_on_one_Si": 16, "O_O_bonds": 0}, "structure_from_the_learned_potentials": {"cell_angstrom": [10.5, 10.5, 29.0], "elements": "O Si O Si O O O Si Si Si Si O O O O O O O Si O O O O O O O O Si Si O O O Si Si Si Si O O O O O Si O Si Si O O Si O O O Si Si Si O O Si O O O O O O O O O O Si Si O O Si O O O Hf Hf O O O O Hf Hf O O Hf O O O Hf Hf O Hf O O O O O O Hf Hf Hf O Hf Hf O O O O O O O O O Hf Hf Hf O O O O Hf Hf O O O Hf O O Hf O Hf Hf O Hf O O O O Hf O O O O O O O Zr O O Zr O O O O O O Zr Zr O Dy Zr Zr Dy O O O", "tags": "00011100100010000111001100100010110000110000111000011111110011111011111012211122112222122111112111222211121111111112222122222211112121212212222211111111111111111111111", "positions_angstrom": [[5.39, 8.342, 5.699], [2.246, 3.444, 5.782], [2.34, 6.485, 7.767], [3.492, 8.967, 13.878], [8.942, 5.293, 10.452], [6.385, 7.663, 12.311], [1.194, 2.421, 5.065], [0.856, 8.887, 6.281], [8.942, 4.086, 9.386], [4.861, 2.137, 6.397], [2.404, 6.354, 6.137], [0.125, 1.775, 7.39], [9.847, 9.759, 10.127], [1.341, 10.381, 5.843], [5.27, 7.155, 8.014], [6.27, 3.005, 6.409], [5.158, 4.375, 8.257], [3.673, 3.701, 10.228], [2.476, 1.252, 14.345], [3.097, 4.64, 12.801], [3.773, 2.955, 5.49], [7.704, 4.504, 8.293], [2.148, 0.853, 15.913], [6.332, 9.53, 18.331], [3.962, 6.274, 5.769], [1.108, 8.76, 7.878], [2.354, 8.274, 9.923], [6.443, 4.4, 7.262], [5.823, 9.786, 6.312], [7.312, 9.922, 5.723], [7.432, 0.265, 10.159], [1.628, 7.661, 5.542], [4.12, 4.618, 11.505], [7.225, 1.773, 10.676], [0.986, 2.712, 8.37], [5.941, 8.342, 8.87], [6.418, 5.698, 6.27], [5.719, 9.681, 7.941], [1.436, 4.08, 15.961], [8.943, 7.653, 11.507], [4.353, 1.982, 7.948], [0.433, 1.247, 5.886], [5.031, 0.62, 5.839], [8.786, 10.09, 6.276], [7.898, 8.106, 12.633], [7.138, 1.584, 12.328], [4.978, 9.257, 14.403], [1.553, 7.498, 8.78], [9.752, 8.802, 6.013], [9.444, 0.815, 5.424], [1.853, 4.984, 5.447], [8.145, 5.722, 14.429], [9.948, 6.509, 10.849], [4.923, 7.6, 11.556], [3.759, 2.223, 14.318], [9.336, 4.751, 14.014], [7.612, 0.669, 13.591], [5.876, 2.361, 10.021], [0.121, 3.906, 9.017], [8.699, 10.322, 7.891], [7.552, 8.354, 9.184], [5.133, 8.525, 10.252], [5.417, 3.951, 12.234], [0.179, 6.894, 9.434], [1.598, 1.698, 9.466], [2.088, 3.343, 7.381], [0.523, 6.138, 11.971], [8.433, 9.755, 9.376], [4.716, 3.069, 9.132], [8.453, 2.723, 10.158], [7.976, 9.67, 13.089], [5.295, 6.881, 6.412], [8.707, 9.549, 19.6], [7.873, 0.554, 23.931], [7.545, 9.304, 22.118], [5.198, 5.849, 19.642], [7.731, 0.741, 18.94], [1.053, 7.561, 20.276], [10.314, 0.559, 23.88], [5.016, 9.31, 21.921], [3.757, 0.506, 19.619], [3.082, 4.448, 17.228], [1.183, 4.054, 22.406], [2.622, 4.053, 23.933], [5.063, 7.559, 23.88], [9.019, 5.804, 23.506], [6.187, 3.589, 15.682], [7.873, 4.054, 23.935], [2.296, 2.304, 22.119], [0.101, 2.418, 19.661], [9.545, 8.098, 15.899], [2.673, 8.217, 15.075], [6.045, 5.721, 16.404], [6.27, 1.936, 18.02], [2.623, 0.553, 23.933], [10.312, 9.807, 15.509], [4.041, 9.898, 17.116], [6.188, 0.676, 20.315], [7.545, 2.306, 22.119], [3.768, 5.804, 23.508], [3.768, 9.303, 23.506], [6.433, 4.056, 22.408], [0.884, 0.549, 20.158], [1.415, 5.708, 19.577], [0.188, 9.195, 19.577], [2.295, 9.304, 22.118], [3.401, 2.61, 18.181], [6.336, 7.681, 20.267], [5.005, 4.782, 17.832], [1.224, 3.881, 20.392], [8.706, 2.303, 19.554], [3.284, 5.078, 19.481], [6.849, 6.226, 18.298], [9.692, 7.882, 17.964], [4.997, 2.32, 19.587], [1.182, 0.554, 22.407], [9.019, 2.305, 23.508], [10.314, 4.06, 23.877], [10.268, 2.311, 21.922], [2.071, 6.239, 17.625], [7.874, 7.554, 23.932], [1.183, 7.554, 22.405], [9.018, 9.304, 23.507], [2.623, 7.553, 23.931], [10.267, 9.313, 21.921], [10.266, 5.813, 21.921], [7.69, 8.007, 18.528], [3.712, 8.118, 12.515], [1.631, 9.292, 18.089], [5.802, 9.444, 16.143], [2.295, 5.803, 22.118], [4.906, 9.335, 19.812], [6.432, 7.554, 22.407], [7.574, 8.414, 16.46], [6.432, 0.554, 22.406], [8.229, 5.798, 16.104], [7.546, 5.803, 22.12], [10.314, 7.559, 23.877], [3.99, 7.732, 19.089], [3.768, 2.303, 23.508], [5.018, 2.31, 21.924], [5.063, 4.058, 23.879], [5.064, 0.556, 23.879], [5.016, 5.813, 21.923], [9.249, 3.055, 16.36], [0.242, 6.559, 15.459], [4.025, 5.121, 15.555], [10.173, 4.845, 16.567], [10.47, 4.726, 18.508], [6.571, 0.626, 14.931], [10.462, 1.299, 15.736], [5.037, 7.515, 16.512], [4.515, 6.122, 11.054], [0.646, 1.664, 17.819], [5.924, 4.021, 20.247], [8.759, 1.474, 14.42], [2.732, 10.379, 13.468], [7.452, 2.143, 16.146], [2.512, 0.699, 17.935], [8.452, 7.336, 14.022], [1.08, 5.179, 13.698], [3.035, 8.01, 17.06], [4.828, 3.884, 14.103], [1.358, 10.188, 10.055], [6.534, 5.588, 14.278], [8.476, 0.643, 17.111], [1.024, 1.905, 14.017]]}, "structure_after_r2SCAN": {"cell_angstrom": [10.5, 10.5, 29.0], "elements": "O Si O Si O O O Si Si Si Si O O O O O O O Si O O O O O O O O Si Si O O O Si Si Si Si O O O O O Si O Si Si O O Si O O O Si Si Si O O Si O O O O O O O O O O Si Si O O Si O O O Hf Hf O O O O Hf Hf O O Hf O O O Hf Hf O Hf O O O O O O Hf Hf Hf O Hf Hf O O O O O O O O O Hf Hf Hf O O O O Hf Hf O O O Hf O O Hf O Hf Hf O Hf O O O O Hf O O O O O O O Zr O O Zr O O O O O O Zr Zr O Dy Zr Zr Dy O O O", "tags": "00011100100010000111001100100010110000110000111000011111110011111011111012211122112222122111112111222211121111111112222122222211112121212212222211111111111111111111111", "positions_angstrom": [[5.39, 8.342, 5.699], [2.246, 3.444, 5.782], [2.34, 6.485, 7.767], [3.586, 8.825, 13.778], [8.954, 5.246, 10.457], [6.458, 7.51, 12.236], [1.194, 2.421, 5.065], [0.856, 8.887, 6.281], [8.944, 4.061, 9.369], [4.861, 2.137, 6.397], [2.404, 6.354, 6.137], [0.125, 1.775, 7.39], [9.844, 9.717, 10.112], [1.341, 10.381, 5.843], [5.27, 7.155, 8.014], [6.27, 3.005, 6.409], [5.158, 4.375, 8.257], [3.68, 3.627, 10.196], [2.631, 1.095, 14.173], [3.25, 4.58, 12.734], [3.773, 2.955, 5.49], [7.704, 4.504, 8.293], [2.357, 0.706, 15.752], [6.534, 9.344, 18.156], [3.962, 6.274, 5.769], [1.108, 8.76, 7.878], [2.331, 8.268, 9.936], [6.443, 4.4, 7.262], [5.823, 9.786, 6.312], [7.312, 9.922, 5.723], [7.434, 0.221, 10.141], [1.628, 7.661, 5.542], [4.212, 4.569, 11.409], [7.247, 1.736, 10.635], [0.986, 2.712, 8.37], [5.941, 8.342, 8.87], [6.418, 5.698, 6.27], [5.719, 9.681, 7.941], [1.604, 3.914, 15.801], [9.011, 7.608, 11.407], [4.353, 1.982, 7.948], [0.433, 1.247, 5.886], [5.031, 0.62, 5.839], [8.786, 10.09, 6.276], [7.962, 7.985, 12.538], [7.167, 1.524, 12.29], [5.07, 9.159, 14.283], [1.553, 7.498, 8.78], [9.752, 8.802, 6.013], [9.444, 0.815, 5.424], [1.853, 4.984, 5.447], [8.309, 5.554, 14.261], [9.994, 6.454, 10.774], [4.994, 7.489, 11.486], [3.914, 2.061, 14.089], [9.505, 4.599, 13.836], [7.704, 0.553, 13.482], [5.907, 2.32, 9.969], [0.121, 3.906, 9.017], [8.699, 10.322, 7.891], [7.555, 8.325, 9.161], [5.156, 8.52, 10.262], [5.545, 3.912, 12.072], [0.171, 6.849, 9.349], [1.613, 1.709, 9.458], [2.088, 3.343, 7.381], [0.611, 6.104, 11.856], [8.436, 9.721, 9.356], [4.742, 3.047, 9.109], [8.476, 2.684, 10.13], [8.018, 9.547, 12.984], [5.295, 6.881, 6.412], [8.913, 9.367, 19.408], [8.087, 0.363, 23.741], [7.759, 9.113, 21.927], [5.392, 5.658, 19.459], [7.938, 0.544, 18.758], [1.252, 7.377, 20.094], [10.528, 0.368, 23.69], [5.231, 9.119, 21.731], [3.96, 0.325, 19.454], [3.261, 4.254, 17.052], [1.397, 3.863, 22.216], [2.836, 3.862, 23.743], [5.278, 7.368, 23.689], [9.233, 5.613, 23.316], [6.346, 3.417, 15.53], [8.087, 3.863, 23.745], [2.51, 2.113, 21.928], [0.294, 2.242, 19.478], [9.732, 7.943, 15.721], [2.774, 8.096, 14.986], [6.218, 5.553, 16.228], [6.468, 1.743, 17.853], [2.837, 0.362, 23.742], [10.494, 9.651, 15.332], [4.236, 9.705, 17.012], [6.396, 0.48, 20.135], [7.759, 2.114, 21.929], [3.982, 5.612, 23.317], [3.983, 9.111, 23.316], [6.647, 3.864, 22.218], [1.091, 0.368, 19.972], [1.603, 5.517, 19.414], [0.388, 9.014, 19.407], [2.509, 9.113, 21.928], [3.61, 2.426, 18.006], [6.547, 7.496, 20.084], [5.184, 4.611, 17.658], [1.447, 3.681, 20.207], [8.906, 2.095, 19.383], [3.479, 4.894, 19.319], [7.028, 6.048, 18.105], [9.887, 7.68, 17.78], [5.197, 2.132, 19.41], [1.396, 0.363, 22.217], [9.233, 2.114, 23.318], [10.528, 3.868, 23.686], [10.482, 2.12, 21.732], [2.253, 6.045, 17.468], [8.088, 7.363, 23.742], [1.397, 7.363, 22.214], [9.232, 9.113, 23.317], [2.837, 7.362, 23.74], [10.481, 9.122, 21.731], [10.481, 5.622, 21.731], [7.894, 7.813, 18.34], [3.787, 7.884, 12.486], [1.818, 9.117, 17.929], [5.964, 9.262, 15.996], [2.509, 5.612, 21.928], [5.108, 9.156, 19.625], [6.647, 7.363, 22.216], [7.76, 8.24, 16.293], [6.646, 0.362, 22.216], [8.405, 5.617, 15.932], [7.76, 5.612, 21.93], [10.528, 7.368, 23.687], [4.197, 7.537, 18.922], [3.982, 2.112, 23.318], [5.232, 2.119, 21.734], [5.277, 3.867, 23.689], [5.278, 0.365, 23.688], [5.231, 5.622, 21.733], [9.429, 2.899, 16.198], [0.418, 6.4, 15.292], [4.197, 4.943, 15.398], [10.352, 4.676, 16.412], [10.656, 4.527, 18.35], [6.705, 0.484, 14.84], [10.629, 1.14, 15.574], [5.2, 7.343, 16.321], [4.608, 6.045, 10.894], [0.836, 1.484, 17.647], [6.131, 3.829, 20.059], [8.899, 1.317, 14.273], [2.839, 10.215, 13.302], [7.624, 1.992, 16.014], [2.707, 0.524, 17.767], [8.576, 7.189, 13.889], [1.21, 5.096, 13.537], [3.204, 7.818, 16.93], [5.001, 3.724, 13.938], [1.34, 10.193, 10.026], [6.702, 5.401, 14.114], [8.689, 0.48, 16.936], [1.17, 1.727, 13.866]]}, "notes_on_the_results": {"known_limit": "Where our DFT code holds a lanthanide's 4f shell in the core, it uses pslibrary's PAW files with an added f projector. That projector was set by agreement with VASP, so a repeat in VASP isn't wholly independent. "}, "run_times": ["melt and quench of 2 cells with the learned potential PET-MAD, 64 runs (167 atoms): 2,020 to 5,222 s each on 4 vCPUs (AMD EPYC, Intel Xeon).", "r²SCAN relaxation in our DFT code, 128 runs (167 atoms): 122 to 805 s each on 16 vCPUs (AMD EPYC, Intel Xeon).", "HSE06 single point in our DFT code, 4 runs (167 atoms): 458 to 646 s each on 16 vCPUs (AMD EPYC)."]}